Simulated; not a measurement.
{"formula": "Tl2CrSnF6", "space_group": "Pmmn", "property": "magnetic ground state among collinear orders", "method": {"name": "r²SCAN+U (U = 1 eV on Cr)", "program": "dft", "known_error": "On oxides and halides with a U in our tests, it told rightly whether a magnet has a net moment or is an antiferromagnet in 158 of 184, missed measured ordered moments by 0.3 μB on average, and gave an order to 10 of 11 that really have none. Its competing phases and elements may have used any of our builds. Put on one zero, their energies agreed within 0.13 meV per atom in nine of ten, but about one magnetic run in fifty ended in another state."}, "notes": ["The moments are spins alone, and a site's is that within a sphere whose radius is about 0.4 of its atom's shortest bond.", "The values with spin–orbit coupling rest on a further run, with no atom moved and the spins started along c. All the others leave it out.", "In our tests on five chlorides and bromides, the gap in r²SCAN with a U was up to 1.5 eV too narrow. We have tested no fluoride, whose gap may be several eV too narrow.", "With spin–orbit coupling a gap in r²SCAN+U is usually too narrow, so it needn't be nearer the real one than the gap without."], "caution": "Some of these results are doubtful; see the notes after them.", "values": {"magnetic_order": "antiferromagnetic", "kind_of_order_is_decided_in_this_method": false, "net_moment_μB_per_formula_unit": 0.0, "site_moments_μB": {"Cr": [3.05, -3.05]}, "with_spin_orbit": {"sizes_of_spin_moments_μB": {"Cr": 3.05}}, "without_it_on_the_same_k_points": {"sizes_of_spin_moments_μB": {"Cr": 3.05}}, "list_of_orders": [{"order": "spins opposed in half of the Cr–Cr pairs at 5.90 Å, none at 6.01 Å and none at 6.93 Å", "energy_meV_per_magnetic_atom": -0.4}, {"order": "the ground state's order (spins opposed in half of the Cr–Cr pairs at 5.90 Å, all at 6.01 Å and all at 6.93 Å)", "energy_meV_per_magnetic_atom": -0.4}, {"order": "spins opposed in half of the Cr–Cr pairs at 5.90 Å, none at 6.01 Å and all at 6.93 Å", "energy_meV_per_magnetic_atom": -0.3}, {"order": "spins opposed in all of the Cr–Cr pairs at 5.90 Å, none at 6.01 Å and all at 6.93 Å", "energy_meV_per_magnetic_atom": -0.1}, {"order": "parallel spins", "energy_meV_per_magnetic_atom": 0}]}, "structure": {"origin_choice": 2, "cell": {"a": 6.014, "b": 8.911, "c": 6.933}, "sites": [["Tl", "4e", 0.25, 0.5232, 0.2559], ["Cr", "2a", 0.25, 0.25, 0.825], ["Sn", "2b", 0.25, 0.75, 0.7634], ["F", "4e", 0.25, 0.5175, 0.8677], ["F", "4f", 0.0084, 0.25, 0.0282], ["F", "4f", 0.0099, 0.25, 0.6368]], "relaxed_in": "r²SCAN+U (U = 1 eV on Cr)", "starting_structure": "a calculated one from the Alexandria database"}, "ground_state": {"method": "r²SCAN+U", "program": "dft", "energy_above_hull_meV_per_atom": 123}, "notes_on_the_results": {"notes": ["By their coarse meshes of k-points, the list's energies can be several meV off.", "The lowest orders that were compared lie within 1 meV per magnetic atom of each other, so in this method the crystal would order only below about 10 K, if at all, unless other pairs of spins couple more strongly.", "The crystal's relaxation moved far from the starting structure.", "The magnetic order is undecided, since the lowest states are too close to rank with confidence. One of them has a net moment of 4.0 μB per formula unit, and the values are for another. Spins are opposed in half of the Cr–Cr pairs at 5.90 Å and in all at 6.01 Å.", "This is the lowest state found from 13 collinear starts. The list's distances and energies, per Cr, are from rougher runs with fewer k-points, on the structure relaxed from parallel spins. With the full k-points, and relaxed only where that promised a gain, this state lies 0.3 meV per Cr below parallel spins. Relaxing this order promised next to no gain, so its structure is the one to which the parallel start relaxed. The order that is lowest in the list ends 0.1 meV per Cr above this one. In the rougher runs, an opposed order at −0.4 meV per Cr has a gap in r²SCAN+U that is 0.10 eV wider than parallel spins'. The list leaves out further states, from 0.0 up.", "The electrons with a U may settle in several states, and this is the lowest that a search found in this cell.", "The ground state's band edges weren't searched for again with spin–orbit coupling, so its gap with that may be too wide."]}}